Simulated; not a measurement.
{"step": "SiH3* → SiH2* + H*", "face": "Mo₅Si₃(110)", "about": "Part of a network of reactions for the thermal atomic layer deposition of Mo5Si3 on itself. The slab was cut from the crystal at rev-vdW-DF2's lattice (a = 9.661, c = 4.905 Å), and is 6.8 Å thick, with its lowest 39% of atoms held and Si outermost. In rev-vdW-DF2 it had the lowest surface energy of 18 endings of 3 low-index faces that aren't polar, each in its smallest cell, at chemical potentials midway between those of the film's equilibria with its two neighbouring solids. In rev-vdW-DF2's tests of this slab with Cl, CO and an adatom, a finer k-mesh than the energies' moved an energy of adsorption by up to 0.01 eV (0.7%), a wider cell (where the site was the same) by 0.010 eV (0.5%), and more held layers by 0.11 eV (5.8%), where the percentages are of those energies' mean size.", "method": "Plane-wave PAW DFT in our DFT code. rev-vdW-DF2 made the structures and vibrations, from starts that learned potentials proposed, and r²SCAN+rVV10, optB88-vdW and RPBE are single points on those structures. optB88-vdW is close kin to rev-vdW-DF2, so their agreement shows little, and RPBE has no dispersion, so it binds large fragments too weakly. A star marks what is adsorbed. Each fragment is alone in its cell on a clean face, where a film that grows is crowded and rough. Energies are electronic, with no zero-point energy unless they say so. The slab is Mo30Si24, with its lowest 21 atoms held, in a cell of 1.01 nm² by 22.5 Å, with a dipole correction. Its k-mesh is 2×2 shifted for structures and 3×3 for energies, which are extrapolated from a Gaussian smearing of 0.2 eV. Each energy had a search for lower electronic states. rev-vdW-DF2's also tested for a magnet, and the other methods have spin only where it found one. Wavenumbers are with the slab held still, so by the reduced mass the stretch of a bond to one of its atoms is too low, by up to about half where that atom is much the lighter. Reactants and products are each at their lowest found, and apart, from runs that aren't among those timed here. Atoms count as bonded within 1.22 times the sum of their covalent radii plus 0.1 Å, and hollows of different stacking aren't told apart.", "search": "The learned potential PET-MAD began 18 scans and 40 guesses with the bonds half made, and refined the lowest, which it also tried at 24 other places. Another learned potential climbed from 32 copies of the lowest tops. DFT tried 3 of the lowest paths, and a lower one may exist. Moves between sites and conformers are taken to be faster than the step. One calculator jumped between all these structures, which is the likely cause of any warning on its trajectory's energy.", "known_errors": ["Against 15 barriers of small molecules on Ru, Rh, Ir and NiAl, derived from measurements (three are those of functionals that match molecular beams, one of them RPBE), the mean absolute error was 0.41 eV (46% of the mean size) in rev-vdW-DF2, 0.50 (55%) in r²SCAN+rVV10, 0.35 (39%) in optB88-vdW and 0.16 (18%) in RPBE. On average rev-vdW-DF2 put the 7 from the gas 0.56 eV (77%) too low, the 5 splittings on the surface 0.29 eV (31%) too low and the 3 recombinations 0.28 eV (22%) too high. In rev-vdW-DF2, 29 differences between them of over 0.2 eV (0.87 on average) were 58% off, and 86% had the right sign. So rev-vdW-DF2 missed our pass mark (0.2 eV and 25%, with differences under 50% off and 85% right in sign). RPBE met it. Trends between faces are barely tested. No measured case had a halogen, a precursor or a large ligand, or was on Mo or a silicide.", "A random 162 steps were searched again on PET-MAD alone, about three times as hard and from another seed. In rev-vdW-DF2 its top was over 0.1 eV lower (about 14% of a typical barrier) in 24, and that much higher in 11. Only 10 of the lower ones were converged saddles that lead to the products, and those were at most 0.5 eV lower.", "As a test of the program alone, VASP made r²SCAN+rVV10 single points on the same structures for 1099 steps of smaller fragments without spin. Its barriers differed from our DFT code's by a mean 0.004 eV (0.6% of their mean size), and by at most 0.03."], "outcome": "The top is a saddle that was converged on DFT's forces, with a negative curvature along its mode. DFT relaxations from its two sides gave the structures before and after it. Those could stop at 0.05 eV/Å, so either may be a shelf and no true minimum.", "top_above_the_reactants_eV": {"rev-vdW-DF2": 0.61, "r²SCAN+rVV10": 0.59, "optB88-vdW": 0.64, "RPBE": 0.56, "range": "0.08 eV, 13% of their mean size (0.05 eV without RPBE)"}, "reaction_energy_eV": {"rev-vdW-DF2": 0.0, "r²SCAN+rVV10": 0.0, "optB88-vdW": 0.0, "RPBE": 0.01, "range": "0.01 eV, of values near zero (0.00 eV without RPBE)", "signs": "too near zero to tell"}, "rates": {"about": "By transition-state theory, at kT/h over the highest in free energy of the top and the two sides, with no tunnelling, diffusion or count of equivalent paths. Where two fragments meet, a constant is per site, and is to be multiplied by both coverages. The adsorbate's atoms vibrate harmonically on a rigid slab, with imaginary modes and those under 50 cm⁻¹ raised to that, which understates the entropy of what is loosely bound.", "°C": [200, 300, 400], "forward": {"rev-vdW-DF2_zero_point_change_to_the_top_eV": -0.06, "rev-vdW-DF2_prefactor_over_the_top_at_300_°C_per_s": "5.0e+12", "log10_rate_constant_per_s": {"rev-vdW-DF2": [6.9, 7.9, 8.7], "r²SCAN+rVV10": [7.1, 8.1, 8.8], "optB88-vdW": [6.5, 7.6, 8.4], "RPBE": [7.4, 8.3, 9.0], "range": [0.9, 0.7, 0.6], "range_without_RPBE": [0.6, 0.5, 0.4]}}, "backward": {"rev-vdW-DF2_zero_point_change_to_the_top_eV": -0.02, "rev-vdW-DF2_prefactor_over_the_top_at_300_°C_per_s": "4.0e+12", "log10_rate_constant_per_s": {"rev-vdW-DF2": [6.3, 7.4, 8.2], "r²SCAN+rVV10": [6.5, 7.6, 8.3], "optB88-vdW": [6.0, 7.2, 8.0], "RPBE": [7.0, 8.0, 8.7], "range": [1.0, 0.8, 0.7], "range_without_RPBE": [0.5, 0.4, 0.3]}}}, "in_rev-vdW-DF2": {"apart": {"SiH3*": "Si to 2 Mo; H to 1 Mo", "H*": "H to 2 Mo", "SiH2*": "Si to 2 Mo"}, "along_the_path": {"before": {"eV_against_the_top_on_the_structures_mesh": 0.0, "parting_Si1–H4_Å": 1.71, "bonded": "Si to 1 Mo and 1 Si; H to 1 Mo"}, "top": {"eV_against_the_top_on_the_structures_mesh": 0.0, "parting_Si1–H4_Å": 1.83, "bonded": "Si to 1 Mo and 1 Si; H to 1 Mo"}, "after": {"eV_against_the_top_on_the_structures_mesh": -0.06, "parting_Si1–H4_Å": 2.35, "bonded": "Si to 1 Mo and 1 Si; H to 2 Mo"}}, "at_the_top": {"bonds_to_the_slab_Å": {"Si1–Si(s)": [2.32], "Si1–Mo(s)": [2.6], "H4–Mo(s)": [1.82]}, "own_bonds_Å": {"Si1–H2": 1.5, "Si1–H3": 1.49, "Si1–H4": 1.83}, "bader_charge_e": -0.13, "bader_charges_e": {"Si1": 1.57, "H2": -0.64, "H3": -0.64, "H4": -0.42}, "work_function_eV": {"clean": 4.92, "with_it": 4.75}, "d_band_centre_of_the_bonded_atoms_when_clean_eV": -0.32, "largest_move_of_a_slab_atom_Å": 0.2, "wavenumbers_cm-1": "157i 102 275 363 483 514 599 662 908 1541 2101 2156", "structure_Å": "Si1 0.00 0.00 1.54; H2 1.38 -0.32 2.03; H3 -0.84 0.49 2.67; H4 0.44 1.55 0.68; Mo(s) -0.25 0.91 -0.88; Si(s) -0.84 -1.62 0.12"}}, "run_times": ["a search for a fragment's poses with the learned potential PET-MAD (58 atoms): 89 s on 16 vCPUs (Intel Xeon).", "a search for a step's saddles with the learned potential PET-MAD (58 atoms): 489 s on 16 vCPUs (Intel Xeon).", "rev-vdW-DF2 search for a saddle and its ends in our DFT code, with the learned potential PET-MAD choosing the steps (58 atoms): 290 s on 16 vCPUs (AMD EPYC).", "rev-vdW-DF2 relaxation of a slab in our DFT code (54 atoms): 20 s on 16 vCPUs (AMD EPYC).", "rev-vdW-DF2 single point on a slab in our DFT code, with a search for lower electronic states, 3 runs (54 to 58 atoms): 14 to 182 s each on 16 vCPUs (AMD EPYC, Intel Xeon).", "r²SCAN+rVV10 single point on a slab in our DFT code, with a search for lower electronic states, 2 runs (54 to 58 atoms): 101 to 105 s each on 16 vCPUs (AMD EPYC, Intel Xeon).", "optB88-vdW single point on a slab in our DFT code, with a search for lower electronic states, 2 runs (54 to 58 atoms): 19 to 67 s each on 16 vCPUs (AMD EPYC, Intel Xeon).", "RPBE single point on a slab in our DFT code, with a search for lower electronic states, 2 runs (54 to 58 atoms): 16 to 24 s each on 16 vCPUs (AMD EPYC).", "searches for saddles and their ends with a learned potential, and not DFT (58 atoms): 17 s on one shared H100.", "rev-vdW-DF2 force constants of an adsorbate by finite differences in our DFT code (58 atoms): 573 s on 16 vCPUs (Intel Xeon)."]}